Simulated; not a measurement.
{"formula": "C9H14O3", "space_group": "P-1", "property": "relaxed structure and formation energy", "method": {"name": "r²SCAN+rVV10", "program": "dft", "known_error": "On molecular and organic crystals with hydrogen in our tests, none with a Hubbard U, it put 14 formation energies 0.1 eV per atom below their measured enthalpies, and made volumes 5% too small, on average. Its competing phases and elements may have used any of our builds. Put on one zero, their energies agreed within 0.13 meV per atom in nine of ten, but about one magnetic run in fifty ended in another state."}, "notes": ["The hull is built from a list of measured and predicted phases of these elements, in the same method. Most of those were relaxed by a learned potential and then loosely by DFT, which in a few left the potential's cell as it was.", "The formation energy leaves out zero-point energy, which matters with so much hydrogen.", "The cohesive energy is relative to free atoms, and not to free molecules.", "An organic compound can lie far above the hull and still keep, since its bonds change only over high barriers.", "The groups are judged by their atoms' distances, and leave out bonds to metals.", "A label such as C1 counts that element's sites, in the structure's order.", "The formation energy is relative to graphite, H₂ molecules and O₂ molecules.", "Our list of phases has no other structure of this formula, so none was compared.", "In a crystal of molecules, the gap in r²SCAN+rVV10 was typically 35 to 45% narrower than by G₀W₀ in our tests."], "structure": {"cell": {"a": 5.824, "b": 5.931, "c": 13.569, "alpha": 91.65, "beta": 90.95, "gamma": 116.86}, "sites": [["C", "2i", 0.0131, 0.2662, 0.1293], ["C", "2i", 0.0545, 0.3033, 0.4127], ["C", "2i", 0.0708, 0.7665, 0.7664], ["C", "2i", 0.1391, 0.2648, 0.3101], ["C", "2i", 0.1807, 0.0268, 0.3068], ["C", "2i", 0.1931, 0.8457, 0.9487], ["C", "2i", 0.2636, 0.3949, 0.1075], ["C", "2i", 0.3902, 0.4977, 0.2888], ["C", "2i", 0.4668, 0.5098, 0.1825], ["H", "2i", 0.0269, 0.4746, 0.414], ["H", "2i", -0.0032, 0.86, 0.3159], ["H", "2i", 0.1189, 0.7978, 0.0225], ["H", "2i", 0.1394, 0.6244, 0.7508], ["H", "2i", 0.2038, 0.3305, 0.4683], ["H", "2i", 0.238, 0.9515, 0.7612], ["H", "2i", 0.2516, 0.0038, 0.2349], ["H", "2i", 0.2774, 0.9856, 0.4431], ["H", "2i", 0.2889, 0.0514, 0.9431], ["H", "2i", 0.3391, 0.7805, 0.9365], ["H", "2i", 0.3178, 0.4168, 0.0309], ["H", "2i", 0.3239, 0.9141, 0.5953], ["H", "2i", 0.3704, 0.6702, 0.3061], ["H", "2i", 0.451, 0.4917, 0.6639], ["O", "2i", 0.1737, 0.9096, 0.5596], ["O", "2i", 0.3046, 0.3789, 0.8391], ["O", "2i", 0.3646, 0.0391, 0.3802]], "relaxed_in": "r²SCAN+rVV10", "before_relaxation": {"source": "a measured one from the Crystallography Open Database", "space_group": "P-1", "cell": {"a": 5.979, "b": 6.225, "c": 13.749, "alpha": 90.81, "beta": 91.33, "gamma": 117.07}, "sites": [["C", "2i", 0.0141, 0.2644, 0.1311], ["C", "2i", 0.037, 0.2935, 0.4111], ["C", "2i", 0.0716, 0.7715, 0.7676], ["C", "2i", 0.13, 0.2646, 0.3105], ["C", "2i", 0.1772, 0.0422, 0.3101], ["C", "2i", 0.1875, 0.8442, 0.9468], ["C", "2i", 0.2599, 0.3911, 0.1113], ["C", "2i", 0.3686, 0.4901, 0.2909], ["C", "2i", 0.4546, 0.5036, 0.1861], ["H", "2i", 0.0042, 0.4324, 0.4103], ["H", "2i", 0.0204, 0.9012, 0.3225], ["H", "2i", 0.1125, 0.8173, 0.0093], ["H", "2i", 0.1372, 0.6582, 0.7533], ["H", "2i", 0.1684, 0.3209, 0.4596], ["H", "2i", 0.2051, 0.9351, 0.7635], ["H", "2i", 0.2344, 0.0243, 0.2465], ["H", "2i", 0.2736, 0.9867, 0.4357], ["H", "2i", 0.2817, 0.0145, 0.9374], ["H", "2i", 0.2976, 0.7706, 0.9436], ["H", "2i", 0.3057, 0.4066, 0.0466], ["H", "2i", 0.3112, 0.8851, 0.5951], ["H", "2i", 0.3404, 0.6291, 0.3044], ["H", "2i", 0.4987, 0.5047, 0.6657], ["O", "2i", 0.1817, 0.9072, 0.5627], ["O", "2i", 0.3244, 0.3931, 0.8318], ["O", "2i", 0.361, 0.0583, 0.3818]]}}, "values": {"formation_energy_eV_per_atom": -0.317, "energy_above_hull_meV_per_atom": 151, "cohesive_energy_eV_per_atom": 4.57, "band_gap_eV": 3.24, "gap_is_direct": false, "least_direct_gap_eV": 3.28, "density_g_per_cm3": 1.35, "volume_Å3_per_atom": 8.03, "magnetic_order": "none", "covalent_groups_of_non_metals_per_formula_unit": {"C9H14O3": 1}, "dimensions_of_bonding": 0, "is_polar": false, "nearest_neighbours_Å": {"H–O": 0.98, "C–H": 1.09, "C–O": 1.23, "C–C": 1.35}, "neighbours": {"C1": "3 C (1 at 1.35, 1 at 1.48 and 1 at 1.49 Å)", "C2 and C5": "2 H at 1.09 to 1.10 Å (107 to 108° apart), 1 O at 1.42 to 1.43 Å and 1 C at 1.53 to 1.54 Å (O–C–C 112°)", "C3 and C8": "2 H at 1.09 to 1.10 Å (106° apart) and 2 C at 1.49 to 1.53 Å (C–C–C 114 to 115°)", "C4": "4 C (3 at 1.53 and 1 at 1.54 Å)", "C6": "3 H at 1.09 Å and 1 C at 1.48 Å", "C7": "1 H at 1.09 Å and 2 C at 1.35 and 1.45 Å (C–C–C 123°)", "C9": "1 O at 1.23 Å and 2 C at 1.45 and 1.51 Å", "H1, H2, H3, H4, H5, H6, H7, H9, H10, H11, H13 and H14": "1 C at 1.09 to 1.10 Å", "H8 and H12": "1 O at 0.98 to 0.99 Å, facing 1 O at 1.70 to 1.73 Å (O–H···O 160 to 171°)", "O1 and O3": "1 H at 0.98 to 0.99 Å and 1 C at 1.42 to 1.43 Å", "O2": "1 C at 1.23 Å"}, "lowest_mixture_of_other_formulas": [{"formula": "CH4", "space_group": "I-43m", "share_of_atoms": 0.385, "formation_energy_eV_per_atom": -0.258, "structure_is_from": "the Materials Project"}, {"formula": "H2O", "space_group": "R-3", "share_of_atoms": 0.346, "formation_energy_eV_per_atom": -1.067, "structure_is_from": "the Materials Project"}, {"formula": "C", "share_of_atoms": 0.269}], "energy_above_that_mixture_meV_per_atom": 151}, "measured": ["Measured at 296 K: a = 5.979 Å, b = 6.225 Å, c = 13.749 Å, α = 90.81°, β = 91.33° and γ = 117.07° (Cui et al., Acta Crystallographica E, 2008; COD 2219310). The relaxed volume is 8.3% smaller. In the measured cell, the relaxed fractional coordinates put every atom but H within 0.16 Å of its measured place, and every H within 0.26 Å. A measured place of H is often rough, above all where it was found with X-rays, which hardly see H and put it too near the atom that it is bonded to."], "notes_on_the_results": {"notes": ["DFT reaches this structure both by itself and after a learned potential has taken the relaxation's first steps. No distortion of lower symmetry was looked for, except any that an order of spins or orbitals brings, so the crystal may be unstable against one.", "Its volume ends 8% smaller than in the measured structure from which it began. The calculation leaves out thermal and zero-point expansion.", "The strongest bonds, judged by their lengths, form separate C₉H₁₄O₃ groups, and the shortest contact between those is H–O at 1.70 Å. Between atoms other than H it is O–O at 2.68 Å.", "No moments survive from a start with parallel spins.", "The band gap is indirect, from a point near k = (−0.42, 0.55, 0.36) to the zone-boundary point k = (0.5, 0, 0). The least direct gap lies at a point near k = (0.57, −0.23, 0.24). Here k is in the reciprocal axes of the conventional cell."]}, "run_times": {"relaxation_and_ground_state": ["The learned potential PET-MAD, first guess at the structure, which DFT may not use (52 atoms): 34 s on 4 vCPUs (AMD EPYC).", "r²SCAN+rVV10 single point, 2 runs (52 atoms, 24 k-points, spin-polarised): 7 to 20 s each on 16 vCPUs.", "r²SCAN+rVV10 relaxation, 4 runs (52 atoms): from 13 s (24 k-points, 5 steps) to 31 s (120 k-points, 2 steps) on 16 vCPUs (Intel Xeon), summing to 97 s.", "r²SCAN+rVV10 single point with band energies, 2 runs (52 atoms, 24 k-points): 11 s (bands at 53 k-points) and 12 s (bands at 103 k-points) on 16 vCPUs.", "Together these used 41 vCPU-minutes."]}}